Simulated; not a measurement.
{"material": "amorphous Si at 2.332 g/cm³", "nominal_atomic_percent": {"Si": 100.0}, "how_its_cells_were_made": "Learned potentials (NEPs) cooled 6 melts of about 100 atoms (starting temperature 1800 to 2000 K) at 1.6 to 1.7 K/ps, at the stated density. Of several coolings of each, the amorphous one of lowest energy was annealed by the learned potential PET-MAD. The amorphous ones were 6 from NEP89. VASP, in r²SCAN+rVV10 without spin, then relaxed each glass's atoms at 0 K. Springs hindered gas molecules from forming while it was hot. The density is an input. So fast a quench leaves far more dangling bonds than a real film has, and the composition may really crystallise or unmix.", "cell": "Number 5 of 6. One cell's values scatter about the glass's.", "atoms_in_the_cell": {"Si": 100}, "structure": {"method": "A learned potential's quench, last relaxed in r²SCAN+rVV10 by our DFT code.", "cubic_cell_side_angstrom": 12.599, "positions_angstrom": {"Si": [[5.84, 9.05, 1.18], [12.32, 5.03, 0.2], [8.66, 2.97, 9.58], [5.2, 2.42, 0.08], [7.36, 10.26, 10.54], [12.47, 2.34, 10.58], [3.95, 8.84, 12.43], [5.58, 0.21, 12.0], [2.25, 5.85, 1.96], [3.03, 3.52, 4.93], [6.31, 6.82, 1.66], [4.91, 12.53, 5.96], [8.98, 12.12, 7.7], [10.27, 8.49, 8.89], [7.42, 1.17, 8.62], [4.33, 6.12, 7.49], [11.48, 10.09, 0.07], [11.22, 3.03, 12.48], [9.37, 10.57, 9.48], [8.28, 10.03, 4.05], [1.08, 6.69, 8.78], [6.2, 12.15, 9.84], [11.58, 7.14, 5.53], [12.39, 0.09, 9.83], [1.47, 0.47, 4.42], [2.71, 9.52, 4.43], [2.07, 3.03, 9.97], [6.88, 0.85, 5.06], [1.9, 12.55, 1.1], [3.6, 3.82, 11.61], [11.31, 1.31, 1.39], [4.47, 6.03, 2.89], [1.11, 2.68, 3.81], [6.88, 0.9, 2.71], [8.99, 2.69, 11.84], [5.59, 7.44, 6.14], [3.67, 1.85, 6.49], [7.05, 5.62, 12.43], [10.9, 3.72, 9.5], [9.57, 8.7, 0.45], [11.29, 12.5, 7.77], [8.4, 4.75, 6.21], [1.03, 2.09, 1.51], [11.97, 1.71, 6.55], [4.68, 7.54, 10.66], [3.02, 10.05, 8.43], [2.53, 5.3, 6.34], [8.23, 6.42, 3.04], [6.58, 8.38, 9.5], [8.37, 8.85, 6.05], [5.1, 11.15, 7.89], [7.5, 12.25, 0.8], [12.09, 10.7, 6.27], [4.99, 3.9, 3.79], [0.66, 8.89, 11.71], [10.6, 8.91, 6.65], [4.5, 7.99, 4.23], [1.11, 9.16, 2.68], [7.67, 10.02, 0.2], [9.05, 6.7, 11.72], [4.81, 1.99, 2.35], [7.65, 6.74, 5.29], [5.23, 5.35, 10.95], [5.12, 2.24, 8.36], [12.07, 7.62, 10.12], [1.87, 12.23, 8.71], [1.58, 9.51, 6.48], [10.74, 11.61, 11.09], [11.79, 7.85, 3.31], [1.41, 4.46, 8.2], [7.29, 3.48, 0.61], [11.86, 3.87, 7.45], [9.53, 8.37, 2.75], [5.56, 4.57, 8.76], [3.3, 0.25, 2.92], [2.02, 7.92, 0.84], [10.26, 2.45, 3.06], [2.59, 10.2, 10.98], [11.06, 5.7, 10.99], [0.08, 11.11, 1.87], [4.33, 11.2, 4.12], [10.6, 0.88, 4.75], [1.57, 0.82, 6.7], [9.57, 0.51, 12.49], [12.47, 5.8, 2.44], [8.03, 2.97, 2.76], [5.97, 9.7, 3.4], [3.38, 1.11, 9.73], [11.77, 4.04, 3.82], [1.85, 4.11, 0.48], [8.47, 7.03, 9.47], [8.75, 12.1, 5.34], [6.43, 9.27, 7.35], [10.75, 4.97, 5.73], [1.07, 7.18, 6.5], [12.12, 11.82, 4.09], [3.19, 7.63, 8.93], [7.87, 4.9, 8.51], [7.05, 3.27, 4.88], [3.25, 12.34, 11.75]]}}, "density": {"method": "It's an input.", "g_per_cm3": 2.33}, "pressure": {"method": "The static pressure at that density, in r²SCAN+rVV10 by our DFT code.", "known_error": "It was within 1.5 GPa of VASP's in 19 films. It depends on the quench, and isn't a prediction of a deposited film's stress.", "gpa": 0.6}, "thermal_conductivity": {"method": "Calculated by the harmonic theory of Allen and Feldman, in r²SCAN+rVV10 without spin, by our plane-wave PAW DFT code. That relaxed the cell's atoms again at its volume, to 0.003 eV/Å, and found its force constants by perturbation theory, at 500 eV and the k-point (¼, ¼, ¼). They were interpolated to 4×4×4 wavevectors. The long-ranged forces of the Born charges are left out in this cell, where the filled and empty levels at that k-point, which may be a defect's, lie within 0.5 eV, and the levels there are smeared by 0.05 eV. A mode's diffusivity sums its couplings to the others by the heat flux, and we gave that sum's delta function a Gaussian's standard deviation of 1.1 meV, which is four spacings of the lower half of the modes. The modes have Bose–Einstein statistics, and the structure is frozen at every temperature. Anharmonicity, the long free paths of sound waves, any electrons' heat and a film's interfaces are left out.", "known_error": "It failed its check, and can read far too low. For 17 films of silicon nitride, silicon and carbon at room temperature, it gave a median 0.7 of the measured value, and 0.4 to 1.0 for eight in ten. It told them apart no better than one constant does. Hydrogenated silicon came out at a third of the measured value, and a bulk diamond-like carbon at under a tenth. Three carbon films read 0.8 to 1.5 at room temperature, and 0.4 to 0.9 at 100 K.", "cautions": ["Some of these results are doubtful; see the notes after them."], "at_300_k_w_per_m_k": 0.89, "along_x_y_and_z_at_300_k_w_per_m_k": [0.997, 0.838, 0.835], "by_temperature_w_per_m_k": {"100 K": 0.531, "150 K": 0.703, "200 K": 0.799, "250 K": 0.855, "300 K": 0.89, "400 K": 0.928, "500 K": 0.947, "600 K": 0.958}, "notes_on_the_results": {"cautions": ["In this cell, halving or doubling the Gaussian changes the value at 300 K by 20%.", "In this cell, halving or doubling the Gaussian changes the value at 100 K by 26%."]}}, "run_times": ["r²SCAN+rVV10 relaxation, perturbation theory and Allen–Feldman sums in our DFT code (100 atoms): 1,643 s on 16 vCPUs (AMD EPYC)."]}